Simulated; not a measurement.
{"formula": "NaTl4Br5", "space_group": "Immm", "property": "band gap", "method": {"name": "HSE06, without phonons or spin–orbit coupling, but for the values that name the coupling", "program": "dft", "known_error": "In our tests on ten halides of Tl or Pb, HSE06 without spin–orbit coupling missed the measured gap by 0.3 eV on average, either way."}, "notes": ["HSE06's band edges were sought on its k-mesh, at points where the ground state's bands lie at or near their edges, and where its own levels pointed to a narrower gap. So a place that symmetry doesn't fix is usually taken from those bands, and is only rough.", "The change that spin–orbit coupling makes to the gap is from HSE06 made self-consistent with it.", "In our tests on five halides of Tl or Pb, HSE06's gap with the coupling was 0.4 to 1.0 eV narrower than the measured one.", "Coordinates of k are in the reciprocal axes of the conventional cell."], "values": {"band_gap_eV": 2.74, "gap_type": "indirect", "valence_top_at": "near k = (0, 0.46, 0)", "conduction_bottom_at": "zone-boundary point k = (0.5, 0.5, 0)", "least_direct_gap_eV": 3.01, "least_direct_gap_at": "zone-boundary point k = (0.5, 0.5, 0)", "band_gap_with_spin_orbit_eV": 2.5, "least_direct_gap_with_spin_orbit_eV": 2.78}, "structure": {"cell": {"a": 4.424, "b": 6.481, "c": 23.561}, "sites": [["Na", "2a", 0, 0, 0], ["Tl", "4i", 0, 0, 0.192], ["Tl", "4i", 0, 0, 0.3998], ["Br", "2d", 0.5, 0, 0.5], ["Br", "4j", 0.5, 0, 0.0838], ["Br", "4j", 0.5, 0, 0.2929]], "relaxed_in": "r²SCAN+rVV10", "starting_structure": "a calculated one from the Alexandria database"}, "ground_state": {"method": "r²SCAN+rVV10", "program": "dft", "energy_above_hull_meV_per_atom": 38, "band_gap_eV": 2.32, "band_gap_with_spin_orbit_eV": 2.08, "magnetic_order": "none"}, "run_times": {"this_property": ["HSE06 single point with band energies, 2 runs (10 atoms): 8 s (15 k-points, bands at 2 k-points) and 21 s (25 k-points, bands at 5 k-points) on 16 vCPUs (Intel Xeon).", "HSE06+SOC single point with band energies (10 atoms, 15 k-points, bands at 2 k-points): 90 s on 16 vCPUs (Intel Xeon).", "Together these used 32 vCPU-minutes."]}}